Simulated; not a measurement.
{"formula": "Eu2ClF3", "space_group": "P-4m2", "property": "effective masses", "method": {"name": "r²SCAN without spin–orbit coupling or phonons, as the bare bands' conductivity masses, averaged over each edge's carriers at 300 K", "program": "The DFT code and BoltzTraP2 26.3.1", "known_error": "We have no test on magnets or on bands as narrow as its holes', whose masses depend strongly on the functional, and whose real carriers often hop as small polarons."}, "notes": ["A carrier's mass is the harmonic mean over directions.", "The distance to the next band is the least at one k-point, among the states within 0.1 eV of the edge.", "A density-of-states mass is that of one band with both spins which would hold as many carriers.", "Spin–orbit coupling on its heavy atoms can change the masses markedly.", "The moments are held in their order, which a real crystal may have lost at 300 K. Another order, even of nearly the same energy, can halve or double a heavy mass.", "Values are capped at 50 mₑ. A heavier mass is only rough, and the interpolation's noise can make it far too light.", "r²SCAN puts europium's filled 4f states too high, so the holes here may be theirs where a real crystal's aren't.", "Coordinates of k are in the reciprocal axes of the conventional cell.", "The remaining notes are on the crystal's structure and ground state.", "r²SCAN can make the volume of a compound of divalent Eu 5% too small.", "r²SCAN puts europium's filled 4f states too high, so the real gap may be much wider than r²SCAN's.", "r²SCAN can choose the wrong magnetic order, or give one to a crystal that really has none."], "caution": "Some of these results are doubtful; see the notes after them.", "structure": {"cell": {"a": 4.328, "c": 6.153}, "sites": [["Eu", "2g", 0, 0.5, 0.2797], ["Cl", "1a", 0, 0, 0], ["F", "1b", 0.5, 0.5, 0], ["F", "1c", 0.5, 0.5, 0.5], ["F", "1d", 0, 0, 0.5]], "relaxed_in": "r²SCAN", "starting_structure": "a calculated one from the Open Quantum Materials Database"}, "values": {"electron_mass_mₑ": 0.5, "electron_masses_by_direction_mₑ": {"in the ab plane": 0.49, "along c": 0.53}, "electron_density_of_states_mass_mₑ": 0.31, "effective_density_of_conduction_states_at_300_K_per_cm3": 4.4e+18, "conduction_bottom_at": "Γ", "distance_to_the_next_conduction_band_of_its_spin_eV": 0.58, "distance_to_the_conduction_bottom_of_the_other_spin_eV": 0.47, "hole_mass_mₑ": "over 50", "hole_masses_by_direction_mₑ": {"in the ab plane": "over 50", "along c": "over 50"}, "hole_density_of_states_mass_mₑ": 41, "effective_density_of_valence_states_at_300_K_per_cm3": 6.6e+21, "valence_top_at": "near k = (0.19, 0.19, 0)", "distance_to_the_next_valence_band_of_its_spin_eV": 0.0, "distance_to_the_valence_top_of_the_other_spin_eV": "over 3"}, "ground_state": {"method": "r²SCAN", "program": "dft", "energy_above_hull_meV_per_atom": 175, "magnetic_order": "ferromagnetic"}, "notes_on_the_results": {"notes": ["The valence band comes within 0.02 eV of its top at Γ too.", "Holes, whose edge lies at a point near k = (0.19, 0.19, 0): 130 mₑ in the ab plane and 98 along c, with a harmonic mean of 120. Their band comes within 0.02 eV of that edge at Γ, where the gap counts as direct. Their density-of-states mass, that of one band with both spins which would hold as many carriers as all their valleys do, is 40.9 mₑ. At the edge's own wavevector, the next band of its spin lies 0.08 eV lower. Among the states within 0.1 eV of the edge, that vertical distance falls to zero. The other spin's edge lies about 4.97 eV lower.", "The gap of these bands, 0.61 eV, is well under HSE06's, 2.86, so their edges may be other states than the real ones, or have other shapes."]}, "run_times": {"this_property": ["r²SCAN single point with band energies, 4 runs (6 atoms, 432 k-points, spin-polarised): from 29 s (bands at 51 k-points) to 50 s (bands at 61 k-points) on 4 vCPUs (Intel Xeon), summing to 2.4 min.", "r²SCAN single point with band energies, 2 runs (6 atoms, 432 k-points, bands at 320 k-points, spin-polarised): 27 to 32 s each on 16 vCPUs (Intel Xeon).", "BoltzTraP2, band interpolation and Boltzmann transport (6 atoms, 16 bands, 136 irreducible k-points): 8 s on 4 vCPUs (AMD EPYC).", "Together these used 26 vCPU-minutes."]}}